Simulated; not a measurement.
{"formula": "Ca6P2NBr3", "space_group": "C2/m", "property": "spin–orbit splittings at the band edges", "method": {"name": "r²SCAN with spin–orbit coupling", "program": "dft", "known_error": "In our tests on 11 semiconductors with no atom heavier than tellurium, r²SCAN's split-off energies were typically 5% under the measured ones (in Carrier and Wei, arXiv:cond-mat/0403409), while its gaps are usually too narrow, and its spin splittings have had only one test against measurement (Sakano et al., arXiv:1205.3005)."}, "notes": ["The bands, and so the gap, were made self-consistent with spin–orbit coupling, with no atom moved.", "The crystal has an inversion, which with time reversal keeps every level twofold, so no band's spins are split.", "Coordinates of k are in the reciprocal axes of the conventional cell.", "The remaining notes are on the crystal's structure and ground state.", "The gap in r²SCAN+rVV10 is typically 20 to 30% too narrow, by our tests."], "structure": {"cell": {"a": 6.992, "b": 12.117, "c": 7.309, "beta": 108.52}, "sites": [["Ca", "4i", 0.2377, 0, 0.8067], ["Ca", "8j", 0.2153, 0.1508, 0.1941], ["P", "4g", 0, 0.333, 0], ["N", "2a", 0, 0, 0], ["Br", "2d", 0, 0.5, 0.5], ["Br", "4h", 0, 0.1651, 0.5]], "relaxed_in": "r²SCAN+rVV10", "starting_structure": "a calculated one from the Alexandria database"}, "values": {"r²SCAN_gap_without_the_coupling_eV": 2.06, "r²SCAN_gap_with_the_coupling_eV": 2.06, "valence_top_at": "near k = (0.67, 0, −0.33)", "conduction_bottom_at": "zone-boundary point k = (0.5, 0.5, −0.5)", "valence_spin_splitting_meV": 0, "valence_spin_splitting_coefficient_α_eV_Å": 0, "conduction_spin_splitting_meV": 0, "conduction_spin_splitting_coefficient_α_eV_Å": 0}, "ground_state": {"method": "r²SCAN+rVV10", "program": "dft", "energy_above_hull_meV_per_atom": 28, "magnetic_order": "none"}, "notes_on_the_results": {"notes": ["Without the coupling, neither edge is a threefold level that lies clear of the other bands, so no split-off energy is given."]}, "run_times": {"this_property": ["r²SCAN single point, 2 runs (12 atoms): 11 s (36 k-points) and 21 s (135 k-points) on 4 vCPUs (Intel Xeon).", "r²SCAN single point with band energies (12 atoms, 36 k-points, bands at 80 k-points): 10 s on 16 vCPUs (Intel Xeon).", "r²SCAN single point with band energies, 2 runs (12 atoms, 36 k-points): 12 s (bands at 15 k-points) and 31 s (bands at 54 k-points) on 4 vCPUs (Intel Xeon).", "r²SCAN+SOC single point with band energies (12 atoms, 36 k-points, with a search for the band edges over many further k-points): 14 s on 16 vCPUs (Intel Xeon).", "Together these used 11 vCPU-minutes."]}}